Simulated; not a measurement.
{"formula": "Ba2PdO3", "space_group": "Immm", "property": "band gap", "method": {"name": "HSE06, without phonons or spin–orbit coupling, but for the values that name the coupling", "program": "dft", "known_error": "We have no test on such crystals, and in our tests on nine compounds of Pd, Pt or Ir without moments, none an oxide, fluoride or chloride, HSE06 missed the measured gap by 0.3 eV on average, either way."}, "notes": ["Coordinates of k are in the reciprocal axes of the conventional cell."], "values": {"band_gap_eV": 1.68, "gap_type": "indirect", "valence_top_at": "zone-boundary point k = (0.5, 0.5, 0)", "conduction_bottom_at": "zone-boundary point k = (0, 0, 1)", "least_direct_gap_eV": 2.13, "least_direct_gap_at": "zone-boundary point k = (0, 0, 1)", "band_gap_with_spin_orbit_eV": 1.69}, "structure": {"cell": {"a": 3.847, "b": 4.101, "c": 13.315}, "sites": [["Ba", "4i", 0, 0, 0.3546], ["Pd", "2a", 0, 0, 0], ["O", "2d", 0.5, 0, 0.5], ["O", "4i", 0, 0, 0.1546]], "relaxed_in": "r²SCAN", "starting_structure": "a measured one from the Crystallography Open Database"}, "ground_state": {"method": "r²SCAN", "program": "dft", "energy_above_hull_meV_per_atom": 0, "band_gap_eV": 0.29, "magnetic_order": "none"}, "notes_on_the_results": {"notes": ["The gap with spin–orbit coupling is HSE06's, plus the 0.01 eV that the coupling adds to the gap in r²SCAN on this structure."]}, "run_times": {"this_property": ["HSE06 single point with band energies (6 atoms, 147 k-points, bands at 4 k-points): 29 s on 16 vCPUs (AMD EPYC).", "r²SCAN+SOC single point with band energies (6 atoms, 147 k-points, with a search for the band edges): 18 s on 16 vCPUs (AMD EPYC).", "Together these used 13 vCPU-minutes.", "Of these, the runs added for a study of the band edges with spin–orbit coupling used 4.8 vCPU-minutes."]}}